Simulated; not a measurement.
{"material": "amorphous SiO₂/largely crystalline HfO₂ with an oxide layer of 75% Ce and 25% Lu", "family": "dipole layers between amorphous silica and largely crystalline hafnia", "design": {"dopant": "Lu", "codopant": "Ce", "share": 75}, "added_cations_1e14_per_cm2": {"Ce": 5.44, "Lu": 1.81}, "method": "Learned potentials made this structure. NEP89 quenched the two films, and PET-MAD relaxed them, and then, with every mass set to 25 u, melted the middle of the stack at 5000 K, held it at 3200 K for 4.5 ps, cooled it to 1400 K in 9 ps and then to 100 K, and relaxed it. r²SCAN at 500 eV (PAW, Γ point, dipole correction) then relaxed it for up to 12 steps, towards 0.12 eV/Å. Atoms tagged 0 stayed where the potentials put them, and those tagged 2 moved as one body. The undoped stacks' and crystalline oxides' values were calculated beforehand in the DFT code, with the same PAW files. A threshold shift is the vacuum step of a blank, which is the same stack with a layer of HfO₂, less this stack's.", "check_against_measurements": "This method missed its check: for six elements, differences between mean shifts were 0.32 V off, where 0.25 was allowed and predicting no change gives 0.44. That supports a large change's direction, and not its size. The other quantities are unchecked. No measured shift was compared for Ce. No measured shift was compared for Lu.", "limits": "There is no silicon channel, gate metal or fixed charge, and the layer was put at the interface by hand. The potentials have no explicit long-range electrostatics. PET-MAD's energies favour large dipoles more than r²SCAN's do, so it probably exaggerates differences between layers. The slab's free faces can set its gap. The melt's height is fixed by an assumed volume for each oxide, which the added thickness mostly repeats.", "note": "This is one small glass. Its step scatters from glass to glass by 0.6 to 1.2 V, depending on the layer, so only the mean of many is a prediction. A state's shares are as the DFT code divides it among the atoms, and another division would give other shares.", "zero_of_the_shifts": "The blank only adds HfO₂ to HfO₂, which should shift nothing, yet its vacuum step lies 0.26 ± 0.05 V from that of the stack with no layer, for an unknown cause. So the zero of these shifts is unsure by about that much, and those from the blank were mostly more negative than the measured ones.", "threshold_shift_of_all_cells_V": {"mean": -0.427, "standard_error": 0.062, "cells": 127, "mean_from_the_stack_with_no_layer": -0.159}, "r2SCAN": {"vacuum_step_hafnia_less_silica_eV": -1.096, "slab_gap_eV": 1.115, "highest_filled_state_shares": {"O": 0.95, "Si": 0.0, "Hf": 0.05, "Ce": 0.0, "Lu": 0.0}, "lowest_empty_state_shares": {"O": 0.04, "Si": 0.0, "Hf": 0.0, "Ce": 0.96, "Lu": 0.0}, "threshold_shift_V": -0.549, "largest_force_left_eV_per_angstrom": 0.105, "dopants": {"Ce": {"effective_coordination_number": 4.97, "oxygen_bond_angstrom": 2.234, "share_of_its_oxygens_on_Si": 0.54, "share_of_its_oxygens_on_Hf": 0.33}, "Lu": {"effective_coordination_number": 4.95, "oxygen_bond_angstrom": 2.183, "share_of_its_oxygens_on_Si": 0.5, "share_of_its_oxygens_on_Hf": 0.3}}, "Si_O_Si_bridges": 36, "oxygens_on_one_Si": 25, "O_O_bonds": 0}, "structure_from_the_learned_potentials": {"cell_angstrom": [10.5, 10.5, 30.0], "elements": "O O O O O O Si Si Si O O O Si O Si Si Si Si O O O O O Si O O O Si O O Si O O O Si O O O Si O O Si O O O O O Si Si O Si O O O O O Si O O Si O Si O Si Si Si O O Si O O O O Hf Hf O Hf Hf O O Hf O O O Hf O O O O O O O Hf O Hf O O O O O Hf Hf O O O Hf Hf Hf O Hf O Hf O O O Hf O Hf O O O O O Hf O O O O O Hf O O Hf O Hf O O O Hf O O Hf Hf O O O O Ce Ce O Ce O O O Lu O O O O O Ce Ce O Lu O Ce O", "tags": "11001100000011010001100001110101101101101100000100001011100001010101011112222112122221212122212121222122211211112112121221211112221211111111221211111111111111111111111", "positions_angstrom": [[1.92, 5.78, 14.665], [3.35, 5.652, 11.051], [2.245, 6.961, 6.244], [9.739, 0.756, 5.458], [0.955, 1.172, 11.476], [7.003, 9.464, 12.653], [4.377, 3.445, 7.026], [8.325, 4.834, 6.806], [2.793, 5.748, 7.173], [3.972, 4.904, 6.393], [1.731, 2.239, 9.096], [9.006, 8.667, 5.785], [3.81, 9.637, 11.016], [3.644, 9.62, 12.594], [6.05, 4.673, 9.034], [7.744, 0.041, 11.712], [5.438, 9.182, 6.862], [8.047, 7.608, 6.582], [8.058, 1.578, 7.228], [8.568, 5.377, 12.754], [3.946, 8.139, 10.45], [2.16, 9.079, 7.995], [0.265, 2.458, 7.034], [9.608, 6.411, 8.817], [4.755, 3.789, 8.586], [6.596, 3.869, 10.329], [3.459, 8.146, 14.858], [0.322, 10.16, 11.534], [3.973, 8.956, 6.186], [0.215, 4.075, 11.693], [6.451, 1.424, 7.106], [7.562, 10.169, 10.104], [4.148, 3.918, 13.393], [10.213, 9.863, 7.665], [8.717, 5.333, 14.384], [3.227, 2.56, 11.251], [1.187, 9.284, 5.587], [5.575, 6.137, 9.592], [1.916, 0.164, 19.628], [9.506, 5.06, 7.919], [10.197, 0.052, 14.975], [4.424, 3.78, 17.241], [5.422, 9.258, 8.505], [1.712, 4.614, 7.644], [3.032, 2.526, 6.912], [6.487, 8.022, 6.456], [5.645, 2.652, 6.394], [4.043, 6.599, 9.939], [9.346, 2.083, 6.368], [3.34, 6.514, 8.485], [2.411, 8.58, 6.459], [6.914, 4.845, 7.653], [9.364, 6.035, 10.348], [8.411, 7.38, 8.191], [0.348, 9.437, 10.105], [9.33, 0.01, 12.068], [2.21, 1.574, 10.486], [0.404, 7.352, 8.588], [8.251, 6.157, 5.869], [1.647, 2.975, 7.667], [6.047, 0.08, 6.302], [3.124, 9.224, 16.068], [5.942, 1.275, 8.639], [9.876, 5.456, 11.768], [10.173, 9.781, 6.044], [6.09, 10.385, 9.466], [8.738, 3.546, 5.884], [5.178, 0.047, 10.791], [0.667, 8.96, 8.609], [1.982, 5.836, 17.393], [0.965, 9.229, 12.671], [7.326, 1.578, 12.033], [5.034, 5.322, 17.268], [2.068, 4.517, 23.01], [9.065, 4.511, 23.016], [0.316, 0.376, 22.718], [0.322, 7.101, 24.111], [7.372, 8.815, 20.269], [7.277, 4.648, 18.892], [7.319, 5.626, 22.731], [7.334, 0.467, 17.167], [7.319, 0.377, 22.725], [5.571, 5.957, 24.542], [0.301, 3.098, 22.527], [3.818, 1.848, 24.111], [3.174, 3.748, 16.24], [2.066, 0.708, 24.528], [0.513, 4.109, 18.904], [5.565, 3.145, 24.496], [1.82, 9.584, 20.907], [2.076, 8.401, 24.474], [3.835, 8.35, 22.523], [0.312, 1.849, 24.11], [3.429, 10.488, 19.029], [3.826, 7.103, 24.111], [9.058, 4.403, 20.811], [9.072, 8.398, 24.488], [6.212, 7.325, 19.525], [2.072, 5.961, 24.534], [2.06, 3.148, 24.477], [5.572, 9.763, 23.007], [0.141, 8.446, 20.336], [9.068, 0.703, 24.536], [3.821, 0.377, 22.716], [5.576, 8.399, 24.486], [7.568, 3.619, 16.731], [0.3, 0.133, 17.041], [5.571, 4.512, 23.019], [3.897, 8.397, 17.272], [3.986, 2.606, 20.588], [2.201, 4.151, 20.886], [5.468, 5.583, 19.328], [5.563, 0.702, 24.534], [9.141, 1.869, 20.502], [0.619, 6.524, 19.94], [7.315, 1.849, 24.118], [5.718, 1.789, 20.435], [9.067, 9.762, 23.009], [8.839, 7.432, 19.574], [9.074, 5.955, 24.54], [3.826, 3.098, 22.53], [7.36, 4.934, 15.166], [3.823, 5.625, 22.726], [7.444, 2.842, 20.272], [9.724, 4.026, 14.645], [5.454, 4.349, 20.883], [9.566, 6.634, 14.891], [9.059, 3.146, 24.494], [7.314, 3.096, 22.533], [2.07, 9.767, 23.003], [9.105, 9.636, 20.882], [0.318, 5.624, 22.725], [4.59, 8.865, 19.186], [0.9, 1.252, 18.805], [0.417, 2.68, 20.377], [8.12, 1.974, 15.802], [0.463, 2.106, 16.338], [6.42, 10.056, 15.67], [2.153, 5.485, 19.361], [5.551, 9.447, 20.909], [0.316, 8.348, 22.525], [7.324, 7.103, 24.118], [9.302, 5.476, 19.167], [7.325, 8.347, 22.528], [9.014, 10.095, 17.503], [5.06, 1.429, 13.51], [5.555, 2.815, 16.691], [5.507, 2.774, 11.861], [0.772, 4.219, 16.287], [3.727, 6.753, 19.534], [9.965, 1.812, 14.14], [9.223, 4.772, 17.247], [1.506, 9.154, 16.204], [3.882, 3.741, 18.805], [3.491, 6.334, 16.004], [2.786, 0.076, 10.181], [0.507, 6.462, 12.405], [7.535, 2.16, 18.332], [6.424, 9.712, 18.584], [3.59, 0.204, 15.637], [2.242, 4.494, 12.51], [0.799, 7.755, 14.15], [1.605, 2.78, 13.982], [3.507, 2.215, 14.71], [2.223, 1.552, 20.682], [5.331, 9.804, 13.953], [0.938, 9.409, 18.752]]}, "structure_after_r2SCAN": {"cell_angstrom": [10.5, 10.5, 30.0], "elements": "O O O O O O Si Si Si O O O Si O Si Si Si Si O O O O O Si O O O Si O O Si O O O Si O O O Si O O Si O O O O O Si Si O Si O O O O O Si O O Si O Si O Si Si Si O O Si O O O O Hf Hf O Hf Hf O O Hf O O O Hf O O O O O O O Hf O Hf O O O O O Hf Hf O O O Hf Hf Hf O Hf O Hf O O O Hf O Hf O O O O O Hf O O O O O Hf O O Hf O Hf O O O Hf O O Hf Hf O O O O Ce Ce O Ce O O O Lu O O O O O Ce Ce O Lu O Ce O", "tags": "11001100000011010001100001110101101101101100000100001011100001010101011112222112122221212122212121222122211211112112121221211112221211111111221211111111111111111111111", "positions_angstrom": [[2.149, 5.76, 14.639], [3.416, 5.653, 11.047], [2.245, 6.961, 6.244], [9.739, 0.756, 5.458], [0.976, 1.192, 11.474], [7.088, 9.414, 12.564], [4.377, 3.445, 7.026], [8.325, 4.834, 6.806], [2.793, 5.748, 7.173], [3.972, 4.904, 6.393], [1.731, 2.239, 9.096], [9.006, 8.667, 5.785], [3.858, 9.641, 11.03], [3.737, 9.621, 12.613], [6.05, 4.673, 9.034], [7.818, 0.01, 11.64], [5.438, 9.182, 6.862], [8.047, 7.608, 6.582], [8.058, 1.578, 7.228], [8.735, 5.451, 12.794], [3.964, 8.147, 10.45], [2.16, 9.079, 7.995], [0.265, 2.458, 7.034], [9.608, 6.411, 8.817], [4.755, 3.789, 8.586], [6.638, 3.88, 10.312], [3.624, 8.137, 14.833], [0.374, 10.168, 11.523], [3.973, 8.956, 6.186], [0.314, 4.093, 11.681], [6.451, 1.424, 7.106], [7.61, 10.146, 10.035], [4.309, 3.866, 13.338], [10.213, 9.863, 7.665], [8.956, 5.388, 14.412], [3.257, 2.557, 11.241], [1.187, 9.284, 5.587], [5.594, 6.146, 9.578], [2.207, 0.186, 19.598], [9.506, 5.06, 7.919], [10.445, 0.082, 14.976], [4.693, 3.775, 17.208], [5.422, 9.258, 8.505], [1.712, 4.614, 7.644], [3.032, 2.526, 6.912], [6.487, 8.022, 6.456], [5.645, 2.652, 6.394], [4.068, 6.613, 9.923], [9.346, 2.083, 6.368], [3.34, 6.514, 8.485], [2.411, 8.58, 6.459], [6.914, 4.845, 7.653], [9.427, 6.052, 10.363], [8.411, 7.38, 8.191], [0.372, 9.449, 10.1], [9.386, -0.016, 12.064], [2.234, 1.581, 10.478], [0.404, 7.352, 8.588], [8.251, 6.157, 5.869], [1.647, 2.975, 7.667], [6.047, 0.08, 6.302], [3.315, 9.197, 16.072], [5.942, 1.275, 8.639], [10.005, 5.492, 11.762], [10.173, 9.781, 6.044], [6.119, 10.377, 9.446], [8.738, 3.546, 5.884], [5.227, 0.042, 10.782], [0.667, 8.96, 8.609], [2.247, 5.858, 17.366], [1.061, 9.258, 12.647], [7.389, 1.545, 11.923], [5.329, 5.308, 17.214], [2.376, 4.535, 22.98], [9.373, 4.529, 22.986], [0.624, 0.394, 22.688], [0.629, 7.119, 24.081], [7.659, 8.832, 20.219], [7.578, 4.657, 18.875], [7.627, 5.644, 22.701], [7.549, 0.487, 17.133], [7.627, 0.395, 22.695], [5.878, 5.975, 24.512], [0.608, 3.116, 22.497], [4.125, 1.866, 24.081], [3.433, 3.76, 16.212], [2.374, 0.726, 24.498], [0.818, 4.135, 18.864], [5.873, 3.163, 24.466], [2.124, 9.596, 20.87], [2.384, 8.419, 24.444], [4.143, 8.368, 22.493], [0.62, 1.867, 24.08], [3.705, 10.486, 18.968], [4.134, 7.121, 24.08], [9.372, 4.43, 20.789], [9.38, 8.416, 24.458], [6.512, 7.332, 19.465], [2.38, 5.979, 24.504], [2.368, 3.165, 24.447], [5.879, 9.78, 22.976], [0.426, 8.466, 20.331], [9.376, 0.721, 24.506], [4.128, 0.395, 22.686], [5.884, 8.417, 24.456], [7.82, 3.647, 16.748], [0.547, 0.152, 17.044], [5.879, 4.53, 22.989], [4.138, 8.371, 17.233], [4.287, 2.624, 20.566], [2.501, 4.177, 20.856], [5.765, 5.594, 19.28], [5.87, 0.72, 24.504], [9.438, 1.908, 20.447], [0.913, 6.549, 19.919], [7.623, 1.867, 24.088], [6.017, 1.808, 20.433], [9.375, 9.78, 22.979], [9.133, 7.442, 19.57], [9.382, 5.973, 24.51], [4.133, 3.116, 22.5], [7.61, 4.986, 15.207], [4.131, 5.643, 22.696], [7.732, 2.87, 20.254], [9.989, 4.095, 14.634], [5.749, 4.373, 20.843], [9.793, 6.704, 14.899], [9.366, 3.164, 24.464], [7.621, 3.114, 22.503], [2.377, 9.785, 22.973], [9.392, 9.656, 20.848], [0.625, 5.641, 22.695], [4.861, 8.858, 19.17], [1.184, 1.284, 18.783], [0.715, 2.709, 20.353], [8.386, 2.031, 15.775], [0.713, 2.13, 16.342], [6.636, 10.112, 15.617], [2.438, 5.507, 19.346], [5.837, 9.44, 20.872], [0.623, 8.366, 22.495], [7.631, 7.121, 24.088], [9.602, 5.505, 19.158], [7.633, 8.365, 22.498], [9.25, 10.153, 17.473], [5.209, 1.381, 13.495], [5.805, 2.783, 16.664], [5.568, 2.72, 11.807], [1.022, 4.239, 16.291], [4.019, 6.763, 19.496], [10.187, 1.835, 14.13], [9.506, 4.789, 17.233], [1.698, 9.109, 16.198], [4.17, 3.747, 18.77], [3.754, 6.315, 15.979], [2.821, 0.082, 10.206], [0.665, 6.478, 12.39], [7.772, 2.175, 18.308], [6.682, 9.717, 18.532], [3.752, 0.188, 15.653], [2.355, 4.481, 12.509], [1.043, 7.759, 14.122], [1.775, 2.72, 13.981], [3.699, 2.185, 14.712], [2.525, 1.564, 20.653], [5.485, 9.758, 13.93], [1.199, 9.445, 18.734]]}, "run_times": ["melt and quench of 2 cells with the learned potential PET-MAD, 64 runs (167 atoms): 2,022 to 11,481 s each on 4 vCPUs (AMD EPYC, Intel Xeon).", "r²SCAN relaxation, 128 runs (167 atoms): 419 to 11,751 s each on 16 vCPUs (AMD EPYC, Intel Xeon).", "HSE06 single point, 4 runs (167 atoms): 603 to 1,278 s each on 16 vCPUs (AMD EPYC, Intel Xeon)."]}